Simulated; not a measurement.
{"property": "core-level binding energies and their shifts (XPS)", "surface": "bare CoSi₂(111), ending in a Si–Co–Si trilayer", "species": "Hacac (acetylacetone (enol)), adsorbed whole. 1 of its O is bonded to 1 Si of the surface; 1 of its C is bonded to 1 Co of the surface; 1 of its C is bonded to 1 Si of the surface.", "structure_from": "r²SCAN+rVV10 in our DFT code relaxed it, after a search with a learned potential. It's the lowest structure found in which the adsorbate stays whole, and its reactions, which may lead lower, weren't searched for. In that functional it lies at -1.26 eV from the clean slab and the free adsorbate.", "series": ["Core levels after adsorption of the β-diketones on bare CoSi₂(111), ending in a Si–Co–Si trilayer, changing the end groups", "Core levels after adsorption of Hacac on bare silicides and aluminides, changing the compound"], "slab": "The slab was cut from the bulk crystal, with 3 Si–Co–Si trilayers. The lowest is held at the bulk's places. Here its cell has 54 Si, 27 Co, 5 C, 2 O and 8 H in all, on 1.10 nm², which makes 0.91 of the added species per nm².", "definition": "A binding energy is the energy that takes one electron out of that atom's core shell, with the other electrons relaxed and the nuclei held, as in the main line of an X-ray photoelectron spectrum (XPS). It counts from the Fermi level. For a shift from a gas, the clean face's work function is added. A shift is this line less the other, so that a positive one is a higher binding energy. Its initial-state part is the change in the depth of the shell's Kohn–Sham level without a hole, and its final-state part is the rest, which is negative where the hole is better screened. Satellites, multiplets and vibrations are left out.", "method": "Plane-wave PAW DFT in VASP 6.6.1, in r²SCAN, RPBE and PBEsol, all on that one structure, with a cutoff of 450 eV, real-space projectors, Gaussian smearing of 0.15 eV, a shifted 3×3 mesh, and the Coulomb kernel cut off across the vacuum. The PAW files are Si_GW, Co, C, O and H. Each energy is the difference of two self-consistent total energies, with and without the hole (ΔSCF). The hole is spherical and has no spin, and the rest of the core is frozen. The runs have no spin. The electron goes to the Fermi level. Our own classical correction, for a charge and its mirror image with the calculated dipole, takes out the repulsion of the hole's periodic images. Charges are Bader's, from critic2, and count the hole's own. They're only a rough guide to a shift, since a hole makes its atom's basin swell, and the border between two atoms of one element moves easily. So a species' gain of Bader electrons overstates what the hole draws from the slab, most of all where its atom is bonded to the surface. A bond here is a distance within about 0.4 Å of the sum of two covalent radii.", "scale": "The calculation gives only differences, so each functional is made to match one measured line of each element, which no shift depends on: O 1s at 539.9 eV in H2O gas (as given by Ozaki et al., 2016); C 1s at 290.84 eV in CH4 gas (as given by Wang and Chong, 2025); Co 2p3/2 at 778.06 eV from the Fermi level in CoTe₂ (as given by Shelke et al., 2025); Si 2p3/2 at 107.1 eV in SiH4 gas (our estimate from the 107.3 eV that Ozaki et al., 2016 give for Si 2p, which we take for the doublet's centre).", "known_errors": "Our lab check was on faces of metals, clean and with atoms or small molecules. r²SCAN missed 19 measured shifts of the substrate's own top atoms by 0.07 eV on average, or 20% of their mean size (RPBE by 0.06 eV and PBEsol by 0.06 eV), and by 0.1 at most, and had the right sign in 15 of the 15 of 0.2 eV or more. It missed 34 binding energies by 0.20 eV on average, or 0.05% (RPBE by 0.26 eV and PBEsol by 0.27 eV), and by 0.7 at most. In a change of those from one species or surface to another it missed by 0.29 eV, or 23% of the changes' mean size. That met our own marks. It had no case like this one, with such a species on this sort of substrate, so these values' errors may be larger. The scale of Co is set in a metallic crystal, and carries over to other materials less well. On such scales r²SCAN's binding energies of gases were off from measurements by -0.1 to +0.1 eV for Sn, -1.2 to -0.3 eV for Ti, -1.1 to -0.3 eV for Cr, +0.3 to +0.4 eV for Fe and +0.2 to +0.9 eV for Co (at most 0.3%), and no other element was tested. A distance between such a line and another element's has that error too, and shifts between like compounds should be surer. On the molecules by which we chose the PAW files, r²SCAN's shifts differed on average from those of all-electron PySCF, whose whole core relaxes, by 0.03 eV for O (2%; 8 molecules; 0.05 eV in the final-state part alone), 0.05 eV for C (1%; 10 molecules; 0.03 eV in the final-state part alone), 0.04 eV for Co (5%; 2 molecules; 0.17 eV in the final-state part alone) and 0.18 eV for Si (7%; 6 molecules; 0.11 eV in the final-state part alone). In tests on Al, Cu or Ru, a line moved by 0.02 eV on average and 0.07 at most with the holes twice as far apart, at the same coverage (6 holes, in PBEsol); by 0.01 eV on average and 0.02 at most with a finer k-mesh (6 holes, in PBEsol); by 0.04 eV on average and 0.14 at most with a cutoff of 600 eV and exact projectors (6 holes, in r²SCAN). At the top of a tall species the holes' distance moved one by 0.11 eV. No thicker slab of a metal was tested. No shift of a surface species from a free molecule was checked against measurements, and such a one also has the error of the face's vacuum level. The lines are for this coverage, and include the field of the species in the other cells. In three PBEsol tests outside metals, a quarter of the coverage moved a line by 0.14 to 0.37 eV, or 14 to 27% of the species' change to the vacuum level. A line also depends on its structure: bonds 0.02 Å shorter moved one molecule's Hf 4f by 0.22 eV.", "substrate": {"about": "Its own lines are of a hole in a supercell of 81 atoms of the bulk crystal, at the slab's calculated lattice. The scales' crystals have lattices of their own, so even a pure metal's line can differ a little from the one that sets its scale.", "binding_energy_eV": {"Co 2p3/2": {"r²SCAN": 778.54, "RPBE": 778.61, "PBEsol": 778.59}, "Si 2p3/2": {"r²SCAN": 99.39, "RPBE": 99.5, "PBEsol": 99.58}}, "clean_face's_work_function_eV": {"r²SCAN": 5.29, "RPBE": 5.06, "PBEsol": 5.2}, "work_function_with_the_species_in_r²SCAN_eV": 4.22}, "lines": [{"line": "O 1s", "atom": "O1", "which_is": "O in Hacac, bonded to C, and to Si of the surface", "atoms_like_it_with_itself": 1, "bond_lengths_ang": {"C": [1.48], "surface Si": [1.7]}, "hydrogen_bonds": ["accepted from O, 1.58 Å from the H"], "height_over_the_clean_face's_outermost_heavy_atom_ang": 1.6, "binding_energy_eV": {"r²SCAN": 531.19, "RPBE": 531.22, "PBEsol": 531.4}, "shifts": [{"from": "free Hacac's O bonded to C", "eV": {"RPBE": -0.85}, "initial-state_part_in_r²SCAN_eV": 1.9, "final-state_part_in_r²SCAN_eV": -2.63}], "in_r²SCAN": {"bader_charge_without_and_with_the_hole_e": [-1.33, -0.82], "species'_gain_of_bader_electrons_with_the_hole": 0.55, "correction_for_the_hole's_images_already_included_eV": -0.01}}, {"line": "C 1s", "atom": "C2", "which_is": "C in Hacac, bonded to O and 2 C, and to Co of the surface", "atoms_like_it_with_itself": 1, "bond_lengths_ang": {"O": [1.48], "C": [1.51, 1.52], "surface Co": [2.08]}, "height_over_the_clean_face's_outermost_heavy_atom_ang": 1.5, "binding_energy_eV": {"r²SCAN": 285.3, "RPBE": 285.35, "PBEsol": 285.53}, "shifts": [{"from": "free Hacac's C bonded to O and 2 C (the one at 292.87 eV in r²SCAN, 1.25, 1.43 and 1.50 Å from its heavy neighbours)", "eV": {"r²SCAN": -2.27, "RPBE": -2.22, "PBEsol": -2.11}, "initial-state_part_in_r²SCAN_eV": 0.95, "final-state_part_in_r²SCAN_eV": -3.22}], "in_r²SCAN": {"bader_charge_without_and_with_the_hole_e": [0.26, -0.58], "species'_gain_of_bader_electrons_with_the_hole": 0.74, "correction_for_the_hole's_images_already_included_eV": -0.01}}, {"line": "C 1s", "atom": "C3", "which_is": "C in Hacac, bonded to H and 2 C, and to Si of the surface", "atoms_like_it_with_itself": 1, "bond_lengths_ang": {"H": [1.09], "C": [1.41, 1.51], "surface Si": [2.11]}, "height_over_the_clean_face's_outermost_heavy_atom_ang": 1.9, "binding_energy_eV": {"r²SCAN": 284.45, "RPBE": 284.46, "PBEsol": 284.56}, "shifts": [{"from": "free Hacac's C bonded to H and 2 C", "eV": {"r²SCAN": -0.4, "RPBE": -0.54, "PBEsol": -0.48}, "initial-state_part_in_r²SCAN_eV": 2.3, "final-state_part_in_r²SCAN_eV": -2.7}], "in_r²SCAN": {"bader_charge_without_and_with_the_hole_e": [-0.35, -1.33], "species'_gain_of_bader_electrons_with_the_hole": 0.66, "correction_for_the_hole's_images_already_included_eV": -0.01}}, {"line": "O 1s", "atom": "O4", "which_is": "O in Hacac, bonded to H and C", "atoms_like_it_with_itself": 1, "bond_lengths_ang": {"H": [1.01], "C": [1.3]}, "hydrogen_bonds": ["donated to O, 1.58 Å from the H"], "height_over_the_clean_face's_outermost_heavy_atom_ang": 2.8, "binding_energy_eV": {"r²SCAN": 532.91, "RPBE": 532.85, "PBEsol": 532.91}, "shifts": [{"from": "free Hacac's O bonded to H and C", "eV": {"r²SCAN": -0.49, "RPBE": -0.67, "PBEsol": -0.61}, "initial-state_part_in_r²SCAN_eV": 2.09, "final-state_part_in_r²SCAN_eV": -2.58}], "in_r²SCAN": {"bader_charge_without_and_with_the_hole_e": [-1.23, -0.8], "species'_gain_of_bader_electrons_with_the_hole": 0.67, "correction_for_the_hole's_images_already_included_eV": -0.02}}, {"line": "C 1s", "atom": "C5", "which_is": "C in Hacac, bonded to O and 2 C", "atoms_like_it_with_itself": 1, "bond_lengths_ang": {"O": [1.3], "C": [1.41, 1.48]}, "height_over_the_clean_face's_outermost_heavy_atom_ang": 2.6, "binding_energy_eV": {"r²SCAN": 285.76, "RPBE": 285.62, "PBEsol": 285.8}, "shifts": [{"from": "free Hacac's C bonded to O and 2 C (the one at 292.87 eV in r²SCAN, 1.31, 1.38 and 1.49 Å from its heavy neighbours)", "eV": {"r²SCAN": -1.81, "RPBE": -1.96, "PBEsol": -1.86}, "initial-state_part_in_r²SCAN_eV": 2.01, "final-state_part_in_r²SCAN_eV": -3.82}], "in_r²SCAN": {"bader_charge_without_and_with_the_hole_e": [0.63, -0.51], "species'_gain_of_bader_electrons_with_the_hole": 0.94, "correction_for_the_hole's_images_already_included_eV": 0.0}}, {"line": "C 1s", "atom": "C6", "which_is": "C in Hacac, bonded to 3 H and C", "atoms_like_it_with_itself": 1, "bond_lengths_ang": {"H": [1.09, 1.09, 1.1], "C": [1.52]}, "height_over_the_clean_face's_outermost_heavy_atom_ang": 2.5, "binding_energy_eV": {"r²SCAN": 284.24, "RPBE": 284.31, "PBEsol": 284.32}, "shifts": [{"from": "free Hacac's C bonded to 3 H and C (the one at 290.88 eV in r²SCAN, 1.50 Å from its heavy neighbour)", "eV": {"r²SCAN": -1.35, "RPBE": -1.43, "PBEsol": -1.37}, "initial-state_part_in_r²SCAN_eV": 0.95, "final-state_part_in_r²SCAN_eV": -2.3}], "in_r²SCAN": {"bader_charge_without_and_with_the_hole_e": [-0.01, -1.12], "species'_gain_of_bader_electrons_with_the_hole": 0.53, "correction_for_the_hole's_images_already_included_eV": -0.05}}, {"line": "C 1s", "atom": "C7", "which_is": "C in Hacac, bonded to 3 H and C", "atoms_like_it_with_itself": 1, "bond_lengths_ang": {"H": [1.09, 1.09, 1.09], "C": [1.48]}, "height_over_the_clean_face's_outermost_heavy_atom_ang": 3.1, "binding_energy_eV": {"r²SCAN": 285.17, "RPBE": 285.17, "PBEsol": 285.14}, "shifts": [{"from": "free Hacac's C bonded to 3 H and C (the one at 291.21 eV in r²SCAN, 1.49 Å from its heavy neighbour)", "eV": {"r²SCAN": -0.75, "RPBE": -0.9, "PBEsol": -0.86}, "initial-state_part_in_r²SCAN_eV": 1.3, "final-state_part_in_r²SCAN_eV": -2.05}], "in_r²SCAN": {"bader_charge_without_and_with_the_hole_e": [-0.01, -1.16], "species'_gain_of_bader_electrons_with_the_hole": 0.54, "correction_for_the_hole's_images_already_included_eV": -0.08}}, {"line": "Co 2p3/2", "atom": "Co8", "which_is": "surface Co bonded to 7 Si, and to C of the species", "atoms_like_it_with_itself": 1, "bond_lengths_ang": {"Si": "2.23 to 2.40", "species C": [2.08]}, "height_over_the_clean_face's_outermost_heavy_atom_ang": -0.5, "binding_energy_eV": {"r²SCAN": 778.54, "RPBE": 778.59, "PBEsol": 778.59}, "shifts": [{"from": "the substrate's own line", "eV": {"r²SCAN": 0.0, "RPBE": -0.01, "PBEsol": -0.01}, "initial-state_part_in_r²SCAN_eV": 0.06, "final-state_part_in_r²SCAN_eV": -0.06}], "in_r²SCAN": {"bader_charge_without_and_with_the_hole_e": [-0.85, -0.63], "correction_for_the_hole's_images_already_included_eV": 0.0}}, {"line": "Si 2p3/2", "atom": "Si9", "which_is": "surface Si bonded to 3 Co and 3 Si, and to C of the species", "atoms_like_it_with_itself": 1, "bond_lengths_ang": {"Co": [2.25, 2.25, 2.33], "Si": [2.54, 2.6, 2.6], "species C": [2.11]}, "height_over_the_clean_face's_outermost_heavy_atom_ang": 0.0, "binding_energy_eV": {"r²SCAN": 99.28, "RPBE": 99.38, "PBEsol": 99.49}, "shifts": [{"from": "the substrate's own line", "eV": {"r²SCAN": -0.11, "RPBE": -0.11, "PBEsol": -0.09}, "initial-state_part_in_r²SCAN_eV": 0.01, "final-state_part_in_r²SCAN_eV": -0.12}], "in_r²SCAN": {"bader_charge_without_and_with_the_hole_e": [0.76, -0.2], "correction_for_the_hole's_images_already_included_eV": 0.0}}, {"line": "Si 2p3/2", "atom": "Si10", "which_is": "surface Si bonded to 3 Co and 2 Si, and to O of the species", "atoms_like_it_with_itself": 1, "bond_lengths_ang": {"Co": [2.27, 2.28, 2.29], "Si": [2.54, 2.58], "species O": [1.7]}, "height_over_the_clean_face's_outermost_heavy_atom_ang": 0.0, "binding_energy_eV": {"r²SCAN": 99.69, "RPBE": 99.76, "PBEsol": 99.84}, "shifts": [{"from": "the substrate's own line", "eV": {"r²SCAN": 0.3, "RPBE": 0.26, "PBEsol": 0.26}, "initial-state_part_in_r²SCAN_eV": 0.22, "final-state_part_in_r²SCAN_eV": 0.08}], "in_r²SCAN": {"bader_charge_without_and_with_the_hole_e": [1.21, 0.39], "correction_for_the_hole's_images_already_included_eV": 0.0}}], "agreement_of_the_functionals": {"shifts_whose_sign_they_agree_on": 8, "shifts_whose_sign_they_disagree_on": 0, "other_shifts_within_0.1_eV_of_zero_in_one_or_more": 2, "their_mean_span": "0.10 eV, or 13% of the shifts' mean size"}, "clean_face's_top_atoms'_binding_energies_in_r²SCAN_eV": ["Si bonded to 3 Co and 3 Si, 0.0 Å deep: 98.54", "Co bonded to 7 Si, 0.7 Å deep: 778.24", "Si bonded to 4 Co and 3 Si, 1.4 Å deep: 99.23", "Si bonded to 4 Co, 2.9 Å deep: 99.33"], "structure": {"about": "In Å, with z along the outward normal. The atoms with lines are numbered, and the rest of the species and the slab's nearest atoms follow.", "cell_ang": [[11.259, 0.0, 0.0], [-5.629, 9.75, 0.0], [0.0, 0.0, 22.0]], "atoms": ["O1 0.00 0.00 0.00", "C2 1.03 1.05 -0.11", "C3 2.40 0.53 0.25", "O4 1.65 -1.54 1.14", "C5 2.61 -0.67 0.95", "C6 0.59 2.13 0.86", "C7 3.93 -1.07 1.49", "Co8 1.32 1.32 -2.15", "Si9 3.26 0.12 -1.64", "Si10 -0.53 0.08 -1.62", "H 0.45 1.68 1.85", "H -0.36 2.58 0.54", "H 1.33 2.93 0.95", "H 3.11 1.32 0.51", "H 4.12 -2.12 1.28", "H 4.73 -0.46 1.08", "H 3.92 -0.94 2.58", "H 0.81 -1.14 0.74", "Si 1.37 3.51 -1.70", "Co 3.25 -2.01 -2.36", "Co 5.11 1.22 -2.29", "Co -2.36 1.23 -2.30", "Co -0.51 -2.04 -2.44", "Si -0.52 2.34 -3.06", "Si 3.24 2.31 -3.05", "Si 1.37 -0.86 -3.02", "Si 1.37 1.25 -4.55", "Si -2.41 -0.94 -3.06", "Si 5.16 -0.94 -3.07", "Si -2.40 3.40 -1.65", "Si 1.37 -3.12 -1.75", "Si -0.52 6.66 -1.65", "Co -0.52 4.50 -2.28", "Si 7.00 0.17 -1.62"]}, "run_times": ["the ground state of a slab in VASP, in PBEsol and then RPBE and then r²SCAN (96 atoms): 1,792 s on 16 vCPUs (AMD EPYC).", "a core hole of a slab in VASP, in PBEsol and then RPBE and then r²SCAN, 10 runs (96 atoms): 1,298 to 2,325 s each on 16 vCPUs (AMD EPYC, Intel Xeon)."]}